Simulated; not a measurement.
{"film": "amorphous Ga–Zn oxide (Ga:Zn = 1:2)", "defect": "one added H", "series": "Added H atoms in amorphous Ga–Zn oxide (Ga:Zn = 1:2), from site to site", "method": "Plane-wave PAW DFT in our DFT code, at the one k-point (¼, ¼, ¼) and at the film's own fixed lattice. r²SCAN found the structures, with the middle of a smooth cutoff at 330 eV in the searches and then at 540 eV. HSE06, DD-PBE0 and HISS are single points at those structures, at 510 eV. DD-PBE0 has 1/ε∞ = 0.302 of exact exchange, by the film's calculated ε∞, and HISS is a double range-separated hybrid. An even number of electrons was relaxed without spin, and then tested for a lower magnetic state in r²SCAN, but in the hybrids only at saddles with a narrow gap. \"HSE06, relaxed\" is no single point, but has each structure converged again in HSE06. At each charge DFT relaxed starting structures about the site, and for a full shell that stayed there a learned potential proposed more. The lowest form at the site was taken, which needn't be the lowest in the cell. Where hops were searched, it then settled, step by step, into any lower minimum that it reaches with its electrons kept, either over less than 0.2 eV or, if that minimum is no hop away, by a way no higher than its lowest hop. Values are for the settled form unless they say otherwise. H was searched throughout one sphere, of radius 3.5 Å about an O, so its forms lie at different places. At +1 it's a hydroxyl. At −1 it was searched as H⁻ on metal, and separately as a hydroxyl beside two electrons that metals trap within 4.2 Å of the H, and a level takes the lower of those in each method unless it says otherwise. That second search mostly began by drawing two metals together as the O between them made way. It had no learned potential, hops or settling, so how fast its form arises is unknown, and charge 0 wasn't started from it. A hop moves an O or H by over 1.5 Å to another site, or changes what an H is bonded to. It keeps any trapped electrons at every minimum and saddle on its way, and in r²SCAN has a barrier back of at least 0.15 eV. Its barrier is r²SCAN's highest saddle over the start, with no zero-point energy or correction for images. Where it has several, those within 0.1 eV of that one were tested too, and some lower ones, as where its prefactor is large. Its rate adds the waiting time over any of them that lengthens the wait by a quarter or more in some method. An untested one may still be the slowest. A rate is along that one way, and counts no time in any minimum but the start. A hop's end may fall further. A single hop may be undone, so these aren't the activation energies of diffusion. Climbing-image nudged elastic bands (NEBs) ran towards the likeliest neighbouring minima. A saddle was sought at each hump, and any that converged was relaxed down both sides, until saddles, or NEBs with no hump, joined the two ends, or a few rounds had run. The lowest hops found are given, with each sort of end in turn. Rates are from harmonic transition-state theory with quantum modes and no thermal expansion, times Skodje and Truhlar's tunnelling factor for a parabolic barrier. A prefactor is one saddle's rate divided by exp(−barrier/kT), so it includes the zero-point energy, which the barrier leaves out. Every method's rate has r²SCAN's prefactor, in which any other mode within 15 cm⁻¹ of zero counts as 15. The modes are the whole cell's, at the lower cutoff. Structures and charges are r²SCAN's. In, Ga and Zn count as bonded to O within 2.65, 2.35 and 2.5 Å, and to H within 2.45, 2.2 and 2.25. A bond to O is broken or made if it passes that by 0.15 Å on both sides. Coordinates are in Å from the O, the vacant site, the H or the middle of two H.", "film's_making": "The film is modelled by 7 cubic, periodic and stoichiometric cells of 156 atoms, with no surface and no hydrogen of their own. A learned potential cooled each from a melt, at 30 K/ps from 1,900 to 700 K, at no pressure. Most compositions were cooled more slowly, but those like this one then tend to crystallise. 1 more of this film's cells was dropped for beginning to crystallise. r²SCAN relaxed the cells to zero pressure, though a cube keeps a shear stress of about 1 GPa, and aged them: it put a vacancy (neutral, and +2) or a proton at each O, or a hydride beside each metal atom, relaxed, undid that and relaxed again, and kept any form that was over 0.04 eV lower with no O–O or metal–metal bond. A wider search can still find lower ones. A sputtered or ALD film isn't made so, and its structure may differ.", "known_errors": "At 34 sites r²SCAN's search was repeated with twice the effort and another seed. Of their 50 lowest barriers, 37 stayed within 0.05 eV. The rest moved by a median of 24%, and three several-fold, mostly as the defect began in another form. At the full cutoff and with opposite finite differences, 12 hops' r²SCAN prefactors moved by 0.08 of a decade (root mean square; 20%), but the harmonic approximation itself wasn't tested. Converged again in cells eight times as large, in r²SCAN at the lower cutoff, 61 barriers moved by 0.10 eV (root mean square; 12% of their mean), and most where the defect rearranges the film widely. Nine more had saddles whose filled level lay over r²SCAN's conduction edge or within 0.3 eV of it, and at least four of those ionised. Even with their electrons kept at the defect, the nine fell by 25% on average (17% in HSE06 at those structures), and two by over 75%. At the same structures, 31 r²SCAN barriers differed in VASP by 0.05 eV (root mean square; 6%). Against the RPA at the same structures, 36 barriers of defects with H were on average 12% lower in r²SCAN, and 7 to 8% in HSE06 and DD-PBE0, while HISS's scattered by 12%. For 24 of bare vacancies, the root mean square difference was 5% in HSE06 and DD-PBE0, 10% in r²SCAN and 14% in HISS. ", "lab_check": "We found no measurement of single hops in a film, or of H⁻'s, so only H⁺'s long-range diffusion was tested. For H⁺ in crystalline In₂O₃, HSE06's diffusivity at 450 °C was 6 times the measured one, within our bar of 30 times, but its activation energy was 44% (0.21 eV) too high, which misses our bar of 25%. In amorphous InGaZnO₄, HSE06's diffusivity (a geometric mean of eight cells) was off from four measured ones by a factor of 12 (from the logarithms' root mean square), within the bar of 30, being about 12 times too low at 100 °C and 19 times too high at 400. Its activation energy was 54% (0.44 eV) over the slope through those four, which misses the bar of 25%, and the other methods' were 46 to 68% over. The search was widened after the first comparison, in which HSE06 had a factor of 14 and 61%. The four are from one study, by way of a later paper's figure, of films rich in H whose ratio we took to be 1:1:1, and don't lie on one line: deuterium's slope up to 200 °C is 0.89 eV, and H's from 300 °C is 1.29. In crystalline ZnO, where we set no bar as measured slopes disagree, HSE06's diffusivity at 300 °C was about 85 times two measured ones, which traps may lower. Models of films' anneals and transistors' drift that were built on like calculations have missed their tests against measurements.", "cell": {"atoms": "Ga24 Zn48 O84", "side_Å": 12.62, "film's_density_g/cm³": 5.14}, "site": "cell 7, site 140, an O that was chosen at random, apart from its cell's others", "charges": [{"charge": "+1", "start": {"hydrogen_is": "a hydroxyl", "hydrogen": [{"nearest_O_Å": 0.985, "next_O_Å": 1.84, "between_those_O_Å": 2.82, "nearest_O's_metals": "Zn at 1.99 Å (4 O), Zn at 2.01 Å (4 O), Zn at 2.03 Å (5 O)", "Bader_charge_e": 0.6}]}, "search": "19 relaxations at neighbouring places, 32 NEBs and 34 saddles, after pooling with another search in this cell", "hops": [{"hop": "the proton moves to another O", "saddles_on_the_way": 2, "at_the_highest": "H turns on its O", "H_moves_Å": [3.4], "film's_change": {"furthest_move": "Zn by 1.18 Å", "move_over_0.5_Å": "2 Zn, 3 O and 1 Ga", "bonds_broken": "1 Ga–O and 4 Zn–O", "bonds_made": "1 Ga–O and 2 Zn–O"}, "saddle": {"its_unstable_mode_moves_most": "H", "hydrogen": [{"nearest_O_Å": 0.968, "next_O_Å": 2.23, "between_those_O_Å": 2.75, "nearest_O's_metals": "Zn at 2.01 Å (4 O), Zn at 2.04 Å (4 O), Zn at 2.16 Å (5 O)", "Bader_charge_e": 0.57}], "imaginary_wavenumber_cm⁻¹": 413}, "end": {"hydrogen_is": "a hydroxyl", "hydrogen": [{"nearest_O_Å": 0.971, "next_O_Å": 2.23, "between_those_O_Å": 2.76, "nearest_O's_metals": "Ga at 1.89 Å (4 O), Zn at 2.02 Å (4 O), Zn at 2.44 Å (5 O)", "Bader_charge_e": 0.59}]}, "end_over_the_start_eV": {"r²SCAN": 0.57, "HSE06": 0.52, "DD-PBE0": 0.52, "HISS": 0.53, "HSE06, relaxed": 0.52}, "barrier_eV": {"r²SCAN": 0.76, "HSE06": 0.79, "DD-PBE0": 0.8, "HISS": 0.84, "HSE06, relaxed": 0.79}, "barrier's_range_across_methods": {"eV": 0.08, "percent_of_their_mean": 10}, "zero-point_change_eV": -0.07, "other_saddles_that_slow_it": [{"over_r²SCAN's_highest_eV": {"r²SCAN": -0.13, "HSE06": -0.21, "DD-PBE0": -0.21, "HISS": -0.22}, "imaginary_wavenumber_cm⁻¹": 84, "zero-point_change_eV": 0.01, "prefactor_THz": {"100 °C": 3.8, "250 °C": 4.0, "400 °C": 4.1}}], "rates": {"100 °C": {"prefactor_THz": 150.0, "log10_of_the_rate_per_second": {"r²SCAN": 3.7, "HSE06": 3.5, "DD-PBE0": 3.3, "HISS": 2.8, "HSE06, relaxed": 3.5}, "range_in_decades": 0.9, "H's_rate_over_D's": 1.4}, "250 °C": {"prefactor_THz": 120.0, "log10_of_the_rate_per_second": {"r²SCAN": 6.3, "HSE06": 6.3, "DD-PBE0": 6.2, "HISS": 5.9, "HSE06, relaxed": 6.3}, "range_in_decades": 0.5, "H's_rate_over_D's": 1.2}, "400 °C": {"prefactor_THz": 110.0, "log10_of_the_rate_per_second": {"r²SCAN": 7.8, "HSE06": 7.9, "DD-PBE0": 7.8, "HISS": 7.5, "HSE06, relaxed": 7.9}, "range_in_decades": 0.3, "H's_rate_over_D's": 1.1}}, "notes": ["Its rates, and H's over D's (in r²SCAN), count the other saddle given too, while the barrier and the prefactor beside them are those of r²SCAN's highest alone. A height over it is from single points at both saddles, as the search left them, with spin tested only at a narrow gap. Relaxed HSE06 takes HSE06's."]}, {"hop": "the proton moves to another O", "saddles_on_the_way": 2, "H_moves_Å": [2.63], "film's_change": {"furthest_move": "O by 0.74 Å", "move_over_0.5_Å": "3 O and 1 Zn", "bonds_broken": "1 Ga–O and 2 Zn–O", "bonds_made": "1 Ga–O and 2 Zn–O"}, "saddle": {"its_unstable_mode_moves_most": "H", "hydrogen": [{"nearest_O_Å": 1.173, "next_O_Å": 1.3, "between_those_O_Å": 2.42, "nearest_O's_metals": "Ga at 1.90 Å (5 O), Zn at 1.92 Å (4 O), Zn at 2.07 Å (5 O)", "Bader_charge_e": 0.62}], "imaginary_wavenumber_cm⁻¹": 903}, "end": {"hydrogen_is": "a hydroxyl", "hydrogen": [{"nearest_O_Å": 0.973, "next_O_Å": 2.3, "between_those_O_Å": 3.05, "nearest_O's_metals": "Zn at 1.93 Å (4 O), Ga at 1.98 Å (5 O), Zn at 2.07 Å (5 O)", "Bader_charge_e": 0.61}]}, "end_over_the_start_eV": {"r²SCAN": 0.56, "HSE06": 0.61, "DD-PBE0": 0.63, "HISS": 0.69, "HSE06, relaxed": 0.61}, "barrier_eV": {"r²SCAN": 0.85, "HSE06": 0.93, "DD-PBE0": 0.98, "HISS": 1.11, "HSE06, relaxed": 0.92}, "barrier's_range_across_methods": {"eV": 0.26, "percent_of_their_mean": 27}, "zero-point_change_eV": -0.19, "rates": {"100 °C": {"prefactor_THz": 7200.0, "log10_of_the_rate_per_second": {"r²SCAN": 4.3, "HSE06": 3.3, "DD-PBE0": 2.7, "HISS": 0.8, "HSE06, relaxed": 3.4}, "range_in_decades": 3.5, "H's_rate_over_D's": 4.6}, "250 °C": {"prefactor_THz": 1600.0, "log10_of_the_rate_per_second": {"r²SCAN": 7.0, "HSE06": 6.3, "DD-PBE0": 5.8, "HISS": 4.5, "HSE06, relaxed": 6.3}, "range_in_decades": 2.5, "H's_rate_over_D's": 2.9}, "400 °C": {"prefactor_THz": 790.0, "log10_of_the_rate_per_second": {"r²SCAN": 8.5, "HSE06": 8.0, "DD-PBE0": 7.6, "HISS": 6.6, "HSE06, relaxed": 8.0}, "range_in_decades": 1.9, "H's_rate_over_D's": 2.3}}}, {"hop": "the proton moves to another O", "saddles_on_the_way": 1, "H_moves_Å": [2.39], "film's_change": {"furthest_move": "Zn by 1.23 Å", "move_over_0.5_Å": "5 Zn and 4 O", "bonds_broken": "3 Zn–O", "bonds_made": "4 Zn–O"}, "saddle": {"its_unstable_mode_moves_most": "H", "hydrogen": [{"nearest_O_Å": 1.179, "between_those_O_Å": 2.41, "nearest_O's_metals": "Zn at 1.94 Å (4 O), Zn at 1.97 Å (5 O), Zn at 1.99 Å (4 O)", "Bader_charge_e": 0.61}], "imaginary_wavenumber_cm⁻¹": 826}, "end": {"hydrogen_is": "a hydroxyl", "hydrogen": [{"nearest_O_Å": 0.975, "next_O_Å": 2.0, "between_those_O_Å": 2.97, "nearest_O's_metals": "Zn at 1.94 Å (4 O), Zn at 1.99 Å (4 O)", "Bader_charge_e": 0.58}]}, "end_over_the_start_eV": {"r²SCAN": 0.6, "HSE06": 0.57, "DD-PBE0": 0.58, "HISS": 0.61, "HSE06, relaxed": 0.57}, "barrier_eV": {"r²SCAN": 0.99, "HSE06": 0.92, "DD-PBE0": 0.91, "HISS": 0.88, "HSE06, relaxed": 0.92}, "barrier's_range_across_methods": {"eV": 0.11, "percent_of_their_mean": 12}, "zero-point_change_eV": -0.1, "rates": {"100 °C": {"prefactor_THz": 530.0, "log10_of_the_rate_per_second": {"r²SCAN": 1.4, "HSE06": 2.3, "DD-PBE0": 2.4, "HISS": 2.9, "HSE06, relaxed": 2.3}, "range_in_decades": 1.5, "H's_rate_over_D's": 5.0}, "250 °C": {"prefactor_THz": 170.0, "log10_of_the_rate_per_second": {"r²SCAN": 4.7, "HSE06": 5.4, "DD-PBE0": 5.5, "HISS": 5.8, "HSE06, relaxed": 5.4}, "range_in_decades": 1.1, "H's_rate_over_D's": 3.1}, "400 °C": {"prefactor_THz": 98.0, "log10_of_the_rate_per_second": {"r²SCAN": 6.6, "HSE06": 7.1, "DD-PBE0": 7.2, "HISS": 7.4, "HSE06, relaxed": 7.1}, "range_in_decades": 0.8, "H's_rate_over_D's": 2.4}}}]}, {"charge": "−1", "start": {"hydrogen_is": "H on metal", "hydrogen": [{"nearest_O_Å": 2.565, "its_metals": "Ga at 1.66 Å (4 O), Zn at 1.68 Å (3 O)", "Bader_charge_e": -0.44}]}, "search": "22 relaxations at neighbouring places, 19 NEBs and 21 saddles", "ionising": "It can give electrons to the conduction band, as it becomes a hydroxyl. In r²SCAN the lowest such way found has its top 1.84 eV over the start. That is only an upper bound, and has no rate, since the band lies well over its true edge at this k-point.", "hops": [{"hop": "from H on metal to a hydroxyl", "saddles_on_the_way": 2, "H_moves_Å": [2.22], "film's_change": {"furthest_move": "O by 0.68 Å", "move_over_0.5_Å": "1 O", "bonds_broken": "1 Ga–O and 1 Zn–O"}, "saddle": {"its_unstable_mode_moves_most": "H", "hydrogen": [{"nearest_O_Å": 1.466, "its_metals": "Ga at 1.75 Å (3 O), Zn at 1.85 Å (3 O)", "Bader_charge_e": -0.1}], "atoms_within_3.5_Å_of_the_moving_H_xyz": "H 0.00 0.00 0.00; O 1.13 -0.02 0.93; Ga -0.06 0.46 -1.69; Zn -1.79 -0.28 0.39; Zn 1.65 -1.75 0.31; Zn 0.09 0.27 2.57; O 1.79 1.05 -1.55; Zn 2.07 1.59 0.32; O -1.24 -1.09 2.09; O -2.85 1.37 0.34; O -0.72 2.04 -2.38; O 0.17 -0.66 -3.15; O -0.93 1.89 2.52; O 0.51 -3.28 0.32; O 2.46 -1.96 -1.43", "imaginary_wavenumber_cm⁻¹": 1042}, "end": {"hydrogen_is": "a hydroxyl", "hydrogen": [{"nearest_O_Å": 0.987, "next_O_Å": 2.52, "between_those_O_Å": 2.78, "nearest_O's_metals": "Zn at 1.98 Å (4 O), Zn at 2.04 Å (4 O), Zn at 2.10 Å (4 O)", "Bader_charge_e": 0.49}], "trapped_electrons": {"of_the_highest_filled_level": "Ga with 3 O has 20% (and gains 0.83 e), Zn with 3 O has 14% (and gains 0.35 e)", "closest_of_those_metals": "Ga–Zn at 2.54 Å, against 3.25 in the perfect film"}}, "end_over_the_start_eV": {"r²SCAN": 0.04, "HSE06": -0.04, "DD-PBE0": -0.04, "HISS": -0.05, "HSE06, relaxed": -0.04}, "barrier_eV": {"r²SCAN": 0.93, "HSE06": 0.92, "DD-PBE0": 0.92, "HISS": 0.9, "HSE06, relaxed": 0.91}, "barrier's_range_across_methods": {"eV": 0.03, "percent_of_their_mean": 3}, "zero-point_change_eV": -0.01, "rates": {"100 °C": {"prefactor_THz": 140.0, "log10_of_the_rate_per_second": {"r²SCAN": 1.6, "HSE06": 1.7, "DD-PBE0": 1.7, "HISS": 2.0, "HSE06, relaxed": 1.9}, "range_in_decades": 0.4, "H's_rate_over_D's": 3.0}, "250 °C": {"prefactor_THz": 87.0, "log10_of_the_rate_per_second": {"r²SCAN": 5.0, "HSE06": 5.1, "DD-PBE0": 5.1, "HISS": 5.3, "HSE06, relaxed": 5.2}, "range_in_decades": 0.3, "H's_rate_over_D's": 2.0}, "400 °C": {"prefactor_THz": 71.0, "log10_of_the_rate_per_second": {"r²SCAN": 6.9, "HSE06": 7.0, "DD-PBE0": 7.0, "HISS": 7.1, "HSE06, relaxed": 7.0}, "range_in_decades": 0.2, "H's_rate_over_D's": 1.7}}}, {"hop": "H moves among the metals", "saddles_on_the_way": 1, "H_moves_Å": [2.88], "film's_change": {"furthest_move": "O by 1.24 Å", "move_over_0.5_Å": "2 O and 6 Zn", "bonds_broken": "1 Ga–O and 7 Zn–O", "bonds_made": "1 Ga–O and 5 Zn–O"}, "saddle": {"its_unstable_mode_moves_most": "H", "hydrogen": [{"nearest_O_Å": 2.373, "its_metals": "Zn at 1.63 Å (3 O), Zn at 2.20 Å (4 O), Zn at 2.20 Å (4 O)", "Bader_charge_e": -0.46}], "atoms_within_3.5_Å_of_the_moving_H_xyz": "H 0.00 0.00 0.00; Zn -0.71 -1.46 0.11; Zn 1.96 0.42 0.89; Zn -1.13 1.49 1.16; O 0.83 2.04 0.88; Zn -0.32 -0.15 -2.37; O -1.85 -0.98 -1.43; O 1.62 -1.29 1.68; O 0.77 1.46 -2.25; Zn 0.00 -0.97 2.80; Ga 0.95 2.71 -0.85; O -1.19 -2.16 1.86; O -0.57 0.88 2.92; O -2.89 0.59 1.00; Ga -3.01 0.27 -0.79; O 3.08 0.17 -0.67; O 0.86 -1.78 -2.58; O 0.04 -3.35 -0.37; Zn 2.59 -1.36 -1.69", "imaginary_wavenumber_cm⁻¹": 135}, "end": {"hydrogen_is": "H on metal", "hydrogen": [{"nearest_O_Å": 2.396, "its_metals": "Zn at 1.74 Å (3 O), Zn at 1.74 Å (3 O), Zn at 2.12 Å (4 O), Zn at 2.23 Å (4 O)", "Bader_charge_e": -0.49}]}, "end_over_the_start_eV": {"r²SCAN": 1.05, "HSE06": 0.99, "DD-PBE0": 0.94, "HISS": 0.87, "HSE06, relaxed": 0.98}, "barrier's_range_across_methods": {"eV": 0.1, "percent_of_their_mean": 8}, "zero-point_change_eV": -0.06, "rates": {"100 °C": {"prefactor_THz": 180.0, "log10_of_the_rate_per_second": {"r²SCAN": -3.0, "HSE06": -2.7, "DD-PBE0": -2.9, "HISS": -4.0, "HSE06, relaxed": -2.7}, "range_in_decades": 1.3, "H's_rate_over_D's": 1.5}, "250 °C": {"prefactor_THz": 140.0, "log10_of_the_rate_per_second": {"r²SCAN": 1.8, "HSE06": 2.0, "DD-PBE0": 1.9, "HISS": 1.1, "HSE06, relaxed": 2.0}, "range_in_decades": 0.9, "H's_rate_over_D's": 1.3}, "400 °C": {"prefactor_THz": 120.0, "log10_of_the_rate_per_second": {"r²SCAN": 4.5, "HSE06": 4.7, "DD-PBE0": 4.6, "HISS": 3.9, "HSE06, relaxed": 4.7}, "range_in_decades": 0.7, "H's_rate_over_D's": 1.2}}}]}], "note_on_the_runs": "A run of rough relaxations has up to four, with the time of all and the steps of the longest.", "run_times": ["rough r²SCAN relaxations of a search, in our DFT code, 11 runs (157 atoms): 145 to 1,295 s each on 4 vCPUs (AMD EPYC, Intel Xeon).", "rough r²SCAN bands, with their saddles and descents, in our DFT code, 51 runs (157 atoms): 131 to 10,201 s each on 4 vCPUs (AMD EPYC, Intel Xeon).", "a rough r²SCAN saddle and its descents, in our DFT code (157 atoms): 433 s on 4 vCPUs (AMD EPYC 9755).", "r²SCAN saddle search and single point, in our DFT code, 6 runs (157 atoms): 189 to 676 s each on 8 vCPUs (AMD EPYC, AMD EPYC 9755, Intel Xeon).", "single points in HSE06, DD-PBE0, HISS, with the search for lower states, in our DFT code, 10 runs (157 atoms): 37 to 60 s each on one H100.", "HSE06 saddle search and single point, in our DFT code, 5 runs (157 atoms): 23 to 33 s each on one H100.", "r²SCAN relaxation and single point, in our DFT code, 5 runs (157 atoms): 275 to 482 s each on 8 vCPUs (Intel Xeon).", "HSE06 relaxation and single point, in our DFT code, 5 runs (157 atoms): 22 to 25 s each on one H100.", "the whole cell's rough r²SCAN force constants, by finite differences, in our DFT code, 8 runs (157 atoms): 144 to 198 s each on one H100.", "single points in r²SCAN, HSE06, DD-PBE0, HISS, with the search for lower states, in our DFT code, 2 runs (157 atoms): 44 to 57 s each on one H100."]}